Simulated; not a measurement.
{"formula": "Zn2TeS", "space_group": "Cm", "property": "surface energy and band edges", "of": {"face": "(1 1 -3)", "terminations": ["Zn2TeS, with Zn2TeS at 0.20 Å beneath it as cut", "Zn2TeS, with Zn2TeS at 0.20 Å beneath it as cut"]}, "method": {"name": "r²SCAN on a slab, with HSE06 for the band edges that are marked so", "program": "dft", "known_error": "In our tests on ten faces, ionisation energies were on average 0.4 eV off in HSE06 and 0.8 in r²SCAN, and up to 1.1 and 1.7 too low (MgO), and seven faces' affinities 0.3 and 0.4 eV off on average, and up to 0.9 and 1.2; the surface energy is untested."}, "notes": ["The cut breaks 4.3 Zn–S (2.33 to 2.40 Å) and 4.3 Zn–Te (2.60 to 2.64 Å) bonds per nm², for the two new faces together.", "The slab's two sides end in the same planes, but their atoms may lie differently, so its energy and stress are their means, and any pair of numbers has one for each.", "The slab is bare and stoichiometric. A learned potential (PET-OMat) chose its cut and starting positions, from which r²SCAN relaxed it, with its middle held. A reconstruction may have been missed.", "The values leave out spin–orbit coupling.", "The remaining notes are on the crystal's structure and ground state.", "The gap in r²SCAN is typically 20 to 30% too narrow, by our tests."], "structure": {"cell": {"a": 13.464, "b": 4.078, "c": 7.037, "beta": 100.39}, "sites": [["Zn", "2a", 0, 0, 0], ["Zn", "2a", 0.2278, 0, 0.748], ["Zn", "2a", 0.4718, 0, 0.4433], ["Zn", "2a", 0.7437, 0, 0.2031], ["Te", "2a", 0.4256, 0, 0.7915], ["Te", "2a", 0.6692, 0, 0.5256], ["S", "2a", 0.1784, 0, 0.0482], ["S", "2a", 0.921, 0, 0.275]], "relaxed_in": "r²SCAN", "starting_structure": "a calculated one from the Alexandria database", "slab": {"atoms": 72, "thickness_A": 18.3, "surface_cell": {"a": 7.03, "b": 13.48, "gamma": 80.3}}}, "values": {"mean_surface_energy_J_per_m2": 0.35, "ionisation_energy_eV": [5.44, 5.42], "electron_affinity_eV": [3.82, 3.8], "ionisation_energy_hse06_eV": [5.73, 5.71], "electron_affinity_hse06_eV": [3.63, 3.6], "mean_tensile_surface_stress_averaged_over_directions_N_per_m": 0.3, "outer_atoms_move_out_from_slab_middle_A": [{"Zn": -0.61, "S": -0.03, "Te": 0.29}, {"Te": 0.33, "S": 0.01, "Zn": -0.49}]}, "ground_state": {"method": "r²SCAN", "program": "dft", "energy_above_hull_meV_per_atom": 50, "magnetic_order": "none"}, "run_times": {"this_property": ["The learned potential PET-OMat, first guess at the structure, which DFT may not use (8 atoms): 9 s on 4 vCPUs (AMD EPYC).", "The learned potential PET-OMat, screening and relaxations of candidate slabs, 4 runs (at most 128 atoms): from 57 s (1 face) to 4.4 min (15 faces) on 16 vCPUs (AMD EPYC), summing to 8.4 min.", "r²SCAN relaxation in a fixed cell (40 atoms, 6 k-points, cell with vacuum, 4 steps): 3.2 min on 4 vCPUs (Intel Xeon Platinum 8259CL).", "r²SCAN relaxation in a fixed cell (48 atoms, 6 k-points, cell with vacuum, 5 steps): 46 s on 16 vCPUs (AMD EPYC).", "r²SCAN single point, 3 runs: from 7 s (8 atoms, 72 k-points) to 53 s (40 atoms, 6 k-points, cell with vacuum) on 4 vCPUs (Intel Xeon), summing to 91 s.", "r²SCAN single point (48 atoms, 6 k-points, cell with vacuum): 24 s on 16 vCPUs (AMD EPYC).", "r²SCAN relaxation in a fixed cell, 2 runs (6 k-points, cell with vacuum, 5 steps): 72 s (64 atoms) and 1.9 min (72 atoms) on 16 vCPUs (Intel Xeon).", "r²SCAN single point, 13 runs: from 19 s (64 atoms, 6 k-points, cell with vacuum) to 7.0 min (48 atoms, 56 k-points, cell with vacuum) on 16 vCPUs, summing to 22 min.", "r²SCAN single point, 4 runs: from 18 s (8 atoms, 75 k-points) to 45 s (48 atoms, 2 k-points, cell with vacuum) on 4 vCPUs (Intel Xeon), summing to 2.1 min.", "r²SCAN single point with band energies, 2 runs (6 k-points, bands at 17 k-points, cell with vacuum): 64 s (64 atoms) and 2.8 min (72 atoms) on 16 vCPUs.", "r²SCAN single point with band energies, 2 runs (8 atoms, bands at 1 k-point): 9 s (36 k-points) and 11 s (64 k-points) on 4 vCPUs (Intel Xeon).", "HSE06 single point with band energies (8 atoms, 64 k-points, bands at 1 k-point): 23 s on 16 vCPUs (Intel Xeon).", "HSE06 single point, 2 runs (2 k-points, cell with vacuum): 89 s (40 atoms) and 93 s (48 atoms) on 16 vCPUs (Intel Xeon).", "Together these used 12 vCPU-hours.", "These runs were for 6 cuts of its faces together."]}}